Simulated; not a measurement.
{"formula": "MnMoSe4", "space_group": "P-6m2", "property": "lattice thermal conductivity", "of": {"temperature_K": 600}, "method": {"name": "the phonons' Boltzmann equation with three-phonon, four-phonon and isotope scattering but none by spins, and wave-like tunnelling between branches, on forces from r²SCAN+rVV10", "program": "The DFT code, phono3py 4.13 and FourPhonon 1.3, with our own scripts for the force constants", "known_error": "In our test of r²SCAN+rVV10 near 300 K on 14 crystals of layers or chains, and none of molecules, it was typically a factor of 1.4 from the measured value, and mostly too high. None of those was a metal or a magnet, or held hydrogen."}, "notes": ["The conductivity is a mean over directions, for the perfect lattice as it is at 0 K, whether or not that survives to this temperature.", "Across weak bonds the value is the least sure: in three layered crystals, other random supercells moved it by 11 to 24%, and the ratio of the best direction to the worst by up to 37%.", "The strongest bonds set the cubic forces' share, which says little of a loosely held atom.", "The carriers' medians are weighted by the heat that each mode carries, and that of the free path needn't be the product of the other two. These medians follow whichever modes still carry the heat, so more scattering can raise them.", "The carriers' speed along a direction is only its part that way, and the figures that name no direction are of the mean.", "Branches are counted from the lowest at each wavevector.", "The phonons' mesh has 2,205 wavevectors, and a listed mode's share of the heat is that of all its equivalent wavevectors together. The modes nearest Γ also stand for the longer waves that the mesh misses, so their shares, and those of the lowest frequencies, depend on the mesh.", "The grains' walls are taken to scatter every phonon. The values by axis within one grain include tunnelling.", "The crystal is taken as perfectly ordered, and any mixing of its elements on one kind of site, as in a solid solution, would usually lower the conductivity, and greatly if their masses differ widely.", "An element's sites are numbered in the order in which the structure lists them.", "The heat capacity and the diffusivity too are the vibrations' alone.", "Wavevectors q are in the reciprocal axes of the conventional cell.", "The remaining notes are on the crystal's structure and ground state.", "Without a U, the gap in r²SCAN+rVV10 of a compound with moments on an open d shell can be several times too narrow.", "r²SCAN+rVV10 can choose the wrong magnetic order, or give one to a crystal that really has none."], "caution": "Some of these results are doubtful; see the notes after them.", "structure": {"cell": {"a": 3.356, "c": 12.739}, "sites": [["Mn", "1a", 0, 0, 0], ["Mo", "1d", "1/3", "2/3", 0.5], ["Se", "2g", 0, 0, 0.3712], ["Se", "2h", "1/3", "2/3", 0.1184]], "relaxed_in": "r²SCAN+rVV10", "starting_structure": "a calculated one from the Open Quantum Materials Database"}, "values": {"conductivity_W_per_m_K": 14, "conductivity_by_axis_W_per_m_K": {"a": 20, "b": 20, "c": 1.1}, "isotopically_pure_conductivity_W_per_m_K": 14, "conductivity_in_100_nm_grains_W_per_m_K": 7.8, "conductivity_by_axis_within_one_100_nm_grain_W_per_m_K": {"a": 11, "b": 11, "c": 0.53}, "frequency_below_which_heat_is_carried_in_100_nm_grains_cm-1": {"50%": 72, "90%": 126}, "percent_of_heat_by_the_lowest_three_branches_in_100_nm_grains": 47, "lattice_thermal_diffusivity_mm2_per_s": 6.9, "isochoric_heat_capacity_MJ_per_m3_K": 1.96, "heat_carriers": {"median_free_path_nm": 58, "median_speed_km_per_s": 2.6, "median_lifetime_ps": 17, "percent_of_heat_capacity_that_carries_half_the_heat": 2.6}, "heat_carriers_along_the_best_direction": {"median_speed_km_per_s": 2.3, "median_lifetime_ps": 16, "percent_of_heat_capacity_that_carries_half_the_heat": 1.7}, "heat_carriers_along_the_worst_direction": {"median_speed_km_per_s": 1.3, "median_lifetime_ps": 64, "percent_of_heat_capacity_that_carries_half_the_heat": 0.1}, "frequency_below_which_heat_is_carried_cm-1": {"50%": 56, "90%": 118}, "percent_of_heat_by_frequency_cm-1": {"0 to 20": 7, "20 to 40": 22, "40 to 60": 24, "60 to 80": 16, "80 to 100": 13, "100 to 120": 9, "120 to 140": 5, "over 140": 4}, "percent_of_heat_by_branch": {"1": 13, "2": 19, "3": 17, "4": 17, "5": 17, "6": 15, "7 to 18": 3}, "modes_that_carry_the_most_heat": [{"branch": 4, "at": "q = (1/21, 0, 1/5)", "equivalent_wavevectors": 12, "frequency_cm-1": 27, "speed_km_per_s": 4.2, "lifetime_ps": 100, "percent_of_heat": 3.8}, {"branch": 3, "at": "q = (1/21, 0, 0)", "equivalent_wavevectors": 6, "frequency_cm-1": 25, "speed_km_per_s": 4.5, "lifetime_ps": 130, "percent_of_heat": 3.0}, {"branch": 2, "at": "q = (1/21, 0, 0)", "equivalent_wavevectors": 6, "frequency_cm-1": 16, "speed_km_per_s": 2.9, "lifetime_ps": 220, "percent_of_heat": 2.2}, {"branch": 2, "at": "q = (1/21, 0, 1/5)", "equivalent_wavevectors": 12, "frequency_cm-1": 18, "speed_km_per_s": 2.7, "lifetime_ps": 120, "percent_of_heat": 2.0}, {"branch": 5, "at": "q = (1/21, 0, 2/5)", "equivalent_wavevectors": 12, "frequency_cm-1": 31, "speed_km_per_s": 3.3, "lifetime_ps": 64, "percent_of_heat": 1.3}, {"branch": 5, "at": "q = (1/21, 0, 1/5)", "equivalent_wavevectors": 12, "frequency_cm-1": 33, "speed_km_per_s": 3.5, "lifetime_ps": 61, "percent_of_heat": 1.2}, {"branch": 5, "at": "q = (1/21, 1/21, 1/5)", "equivalent_wavevectors": 12, "frequency_cm-1": 44, "speed_km_per_s": 3.6, "lifetime_ps": 49, "percent_of_heat": 1.2}, {"branch": 4, "at": "q = (1/21, 1/21, 0)", "equivalent_wavevectors": 6, "frequency_cm-1": 43, "speed_km_per_s": 4.1, "lifetime_ps": 74, "percent_of_heat": 1.1}], "heat_capacity_weighted_anharmonic_linewidth_percent_of_frequency": 1.1, "cubic_forces_at_classical_thermal_displacements_percent_of_harmonic": 19, "four_phonon_percent_of_heat_carrying_phonons_scattering": 8, "tunnelling_percent_of_conductivity": 0}, "ground_state": {"method": "r²SCAN+rVV10", "program": "dft", "energy_above_hull_meV_per_atom": 75, "magnetic_order": "antiferromagnetic"}, "notes_on_the_results": {"notes": ["The force constants were fitted to the forces in 32 randomly displaced supercells, without the long-range forces of Born charges, which couldn't be calculated.", "The forces are those of the antiferromagnetic state that was calculated, at 0 K. Its spins then have less symmetry than the crystal, so the fit averages the force constants over their domains, and misses the harmonic forces by 3.3%. Heat that the spins carry is left out, and so is their scattering of phonons. That scattering would lower the lattice's part, above all where the spins are disordered. In our test at 300 K, MnF₂, MnO and MnTe, and NiO and Fe₂O₃ with a U, came out at 0.7 to 1.4 times their measured conductivities, but Cr₂O₃ at 3.4 times.", "The conductivity would be 11% higher without four-phonon scattering, and 13% lower in the relaxation-time approximation.", "Our own correction for the longest sound waves, which phono3py's mesh samples poorly, gives 6% of the conductivity.", "By the fitted force constants, the lowest optical mode at Γ is 22 cm⁻¹, moving the atoms mostly perpendicular to c, with 69% of its kinetic energy on Se (40% on Se2 and 28% on Se1), 17% on Mo and 14% on Mn; and the lowest mode of the waves that double the cell, at A, is 15 cm⁻¹, moving the atoms mostly perpendicular to c, with 62% of its kinetic energy on Se (62% on Se1) and 38% on Mo. Under 40 cm⁻¹ the fit can be off by tens of cm⁻¹, and can hide a weak instability. A mode can be low because its atoms are heavy, so these shares needn't show which atom is held most loosely.", "A separate calculation of its harmonic spectrum, by frozen waves, found no imaginary mode at its own wavevectors.", "The remaining notes are on the crystal's structure and ground state.", "A non-collinear magnetic order, of which none was calculated, is likely to be lower.", "In its magnetic order, a distortion strains the crystal by up to 0.2% and shifts atoms by up to 0.04 Å, which is averaged out in the structure that is given."]}, "run_times": {"this_property": ["Drawing of randomly displaced supercells: 1 s on 4 vCPUs (AMD EPYC).", "r²SCAN+rVV10 single point, 36 runs (spin-polarised): from 2.1 min (72 atoms, 12 k-points) to 17 min (120 atoms, 30 k-points) on 16 vCPUs, summing to 3.8 h.", "PBEsol+U single point, 5 runs (24 atoms, spin-polarised): from 43 s (12 k-points, light settings) to 87 s (24 k-points) on 4 vCPUs (Intel Xeon), summing to 5.2 min.", "PBEsol+U search for the lowest filling of the orbitals (24 atoms, 9 k-points, spin-polarised, light settings): 5.0 min on 16 vCPUs (AMD EPYC).", "PBEsol+U search for the lowest filling of the orbitals (24 atoms, 9 k-points, spin-polarised, light settings): 2.5 min on 4 vCPUs (Intel Xeon).", "PBEsol+U relaxation, 2 runs (24 atoms, spin-polarised): 2.5 min (243 k-points, 5 steps) and 2.7 min (80 k-points, 11 steps) on 16 vCPUs (Intel Xeon).", "PBEsol+U single point with band energies (24 atoms, 243 k-points, bands at 100 k-points, spin-polarised): 5.6 min on 16 vCPUs (Intel Xeon).", "phono3py and FourPhonon, phonon Boltzmann transport with three-phonon scattering and randomly sampled four-phonon processes, after a fit of force constants to given forces (6 atoms, 2,205 three-phonon q-points): 4.1 min on 16 vCPUs (AMD EPYC).", "Together these used 67 vCPU-hours."]}}